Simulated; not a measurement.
{"formula": "CaGa2SiO6", "space_group": "C2/c", "property": "phonon spectrum", "method": {"name": "harmonic phonons by finite displacements in r²SCAN", "program": "Our DFT code for the forces and phonopy 4.13 for the interpolation, with our own scripts for the force constants and sums", "known_error": "In our tests of r²SCAN, 11 of 136 crystals with a measured structure had an imaginary mode, and in 7 crystals whose lowest mode was at 20i to 73i cm⁻¹, VASP's lay within 9 cm⁻¹ of it."}, "notes": ["The force constants are from frozen waves at 6 distinct wavevectors, on a superlattice that is at least 12 Å across.", "The LO–TO splitting is from Born charges and ε∞ found by perturbation theory in our DFT code with r²SCAN.", "The optical frequencies at Γ are without the shift of the longitudinal modes.", "The zone's boundary is listed only where a wave doubles the cell.", "The dispersion's lines are in the reciprocal axes of the conventional cell, and run from Γ up to the wave that doubles the primitive cell. A point with * is interpolated, which is least sure for the lowest branches, and can make a real mode imaginary. At ζ = 0 the longitudinal modes have their shift for that direction.", "A negative frequency is an imaginary one.", "Wavevectors q are in the reciprocal axes of the conventional cell.", "The remaining notes are on the crystal's structure and ground state.", "The gap in r²SCAN is typically 20 to 30% too narrow, by our tests."], "caution": "Some of these results are doubtful; see the notes after them.", "values": {"has_imaginary_modes": true, "most_imaginary_frequency_cm-1": -23, "most_imaginary_at": "Γ", "highest_frequency_cm-1": 1109, "optical_frequencies_at_gamma_cm-1": [-23, 95, 98, 102, 114, 125, 138, 155, 166, 168, 171, 172, 185, 197, 212, 218, 220, 227, 241, 250, 251, 256, 268, 273, 305, 311, 327, 342, 354, 405, 412, 420, 430, 441, 449, 464, 474, 491, 499, 524, 535, 536, 607, 611, 653, 708, 713, 728, 729, 916, 938, 947, 954, 998, 1003, 1048, 1053], "highest_longitudinal_frequency_at_gamma_cm-1": 1109, "frequencies_at_zone_boundary_cm-1": {"q = (1, 0, 1/2)": [42, 42, 86, 86, 105, 105, 128, 128, 145, 145, 161, 161, 165, 165, 192, 192, 210, 210, 230, 230, 236, 236, 254, 254, 275, 275, 297, 297, 303, 303, 327, 327, 413, 413, 433, 433, 458, 458, 479, 479, 492, 492, 513, 513, 556, 556, 656, 656, 728, 728, 731, 731, 928, 928, 971, 971, 1005, 1005, 1055, 1055], "q = (1, 0, 0)": [44, 63, 85, 87, 93, 95, 114, 130, 132, 142, 144, 146, 149, 170, 173, 180, 182, 190, 201, 235, 240, 247, 249, 258, 282, 285, 287, 304, 323, 323, 336, 358, 407, 415, 427, 433, 456, 464, 468, 478, 494, 502, 510, 532, 564, 600, 618, 633, 714, 728, 730, 736, 926, 940, 945, 968, 986, 1043, 1050, 1076], "q = (1/2, 1/2, 1/2)": [59, 64, 83, 87, 91, 117, 122, 125, 144, 144, 154, 156, 172, 175, 187, 190, 201, 201, 218, 221, 237, 242, 257, 268, 272, 284, 290, 299, 303, 310, 320, 350, 404, 405, 431, 438, 449, 455, 470, 486, 492, 493, 503, 523, 558, 576, 644, 657, 725, 727, 731, 753, 920, 937, 950, 958, 993, 1020, 1058, 1073], "q = (1/2, 1/2, 0)": [61, 64, 76, 83, 98, 105, 110, 110, 122, 131, 146, 151, 157, 164, 169, 182, 192, 197, 218, 226, 240, 247, 256, 258, 268, 271, 284, 308, 320, 327, 345, 352, 405, 417, 428, 440, 444, 453, 476, 481, 494, 497, 522, 541, 548, 601, 617, 646, 719, 724, 728, 731, 925, 931, 950, 968, 1009, 1030, 1049, 1069], "q = (0, 0, 1/2)": [74, 74, 98, 98, 103, 103, 120, 120, 142, 142, 155, 155, 174, 174, 185, 185, 206, 206, 217, 217, 239, 239, 240, 240, 272, 272, 305, 305, 322, 322, 334, 334, 397, 397, 438, 438, 446, 446, 480, 480, 487, 487, 524, 524, 572, 572, 645, 645, 726, 726, 748, 748, 928, 928, 947, 947, 1009, 1009, 1073, 1073]}, "dispersion_cm-1": {"(ζ, 0, 0)": {"ζ = 0": [-23, 0, 0, 0, 95, 98, 112, 125, 138, 139, 155, 166, 171, 172, 173, 185, 197, 212, 218, 227, 229, 250, 251, 256, 268, 272, 273, 305, 311, 327, 347, 354, 405, 412, 420, 439, 449, 464, 474, 491, 494, 512, 524, 535, 536, 607, 613, 653, 708, 713, 729, 729, 916, 938, 947, 998, 1003, 1014, 1048, 1081], "ζ = 1/2*": [56, 58, 78, 81, 94, 94, 108, 116, 125, 139, 145, 151, 164, 167, 173, 179, 180, 203, 214, 220, 240, 251, 256, 258, 275, 283, 292, 301, 304, 325, 345, 355, 407, 410, 425, 437, 454, 465, 471, 490, 494, 501, 519, 529, 553, 601, 618, 643, 711, 723, 728, 730, 927, 929, 947, 987, 996, 1028, 1049, 1079], "ζ = 1": [44, 63, 85, 87, 93, 95, 114, 130, 132, 142, 144, 146, 149, 170, 173, 180, 182, 190, 201, 235, 240, 247, 249, 258, 282, 285, 287, 304, 323, 323, 336, 358, 407, 415, 427, 433, 456, 464, 468, 478, 494, 502, 510, 532, 564, 600, 618, 633, 714, 728, 730, 736, 926, 940, 945, 968, 986, 1043, 1050, 1076]}, "(0, ζ, 0)": {"ζ = 0": [-23, 0, 0, 0, 95, 98, 102, 114, 125, 138, 164, 166, 168, 171, 172, 185, 209, 212, 219, 220, 227, 241, 251, 256, 261, 273, 286, 305, 327, 342, 346, 354, 405, 420, 424, 430, 441, 449, 464, 474, 491, 499, 533, 535, 552, 607, 611, 653, 713, 728, 729, 751, 916, 946, 947, 954, 998, 1048, 1052, 1053], "ζ = 1/2*": [44, 48, 64, 86, 88, 99, 109, 119, 122, 135, 146, 148, 163, 165, 175, 185, 199, 202, 210, 225, 228, 251, 256, 263, 268, 274, 286, 307, 317, 341, 344, 352, 404, 423, 426, 430, 442, 447, 469, 485, 493, 496, 527, 533, 556, 606, 610, 646, 713, 727, 728, 746, 920, 943, 946, 963, 993, 1047, 1047, 1064], "ζ = 1": [44, 63, 85, 87, 93, 95, 114, 130, 132, 142, 144, 146, 149, 170, 173, 180, 182, 190, 201, 235, 240, 247, 249, 258, 282, 285, 287, 304, 323, 323, 336, 358, 407, 415, 427, 433, 456, 464, 468, 478, 494, 502, 510, 532, 564, 600, 618, 633, 714, 728, 730, 736, 926, 940, 945, 968, 986, 1043, 1050, 1076]}, "(0, 0, ζ)": {"ζ = 0": [-23, 0, 0, 0, 95, 98, 112, 122, 125, 138, 155, 166, 169, 171, 172, 185, 197, 212, 218, 226, 239, 248, 250, 251, 256, 268, 273, 305, 311, 327, 354, 379, 405, 412, 420, 431, 449, 456, 464, 474, 491, 504, 524, 535, 536, 607, 628, 653, 708, 713, 729, 783, 916, 938, 947, 957, 998, 1003, 1048, 1109], "ζ = 1/4*": [49, 57, 58, 90, 94, 100, 116, 131, 137, 137, 142, 158, 158, 179, 183, 191, 200, 216, 217, 224, 230, 232, 236, 249, 269, 271, 288, 312, 317, 322, 341, 369, 399, 406, 421, 441, 442, 459, 462, 486, 487, 501, 511, 537, 545, 596, 636, 650, 716, 724, 730, 773, 919, 936, 947, 952, 1004, 1008, 1052, 1098], "ζ = 1/2": [74, 74, 98, 98, 103, 103, 120, 120, 142, 142, 155, 155, 174, 174, 185, 185, 206, 206, 217, 217, 239, 239, 240, 240, 272, 272, 305, 305, 322, 322, 334, 334, 397, 397, 438, 438, 446, 446, 480, 480, 487, 487, 524, 524, 572, 572, 645, 645, 726, 726, 748, 748, 928, 928, 947, 947, 1009, 1009, 1073, 1073]}}, "density_of_states": {"bin_width_cm-1": 100, "percent_of_modes": [9, 20, 17, 8, 16, 7, 4, 7, 0, 8, 6, 0], "percent_imaginary": "<0.1"}, "mean_frequency_cm-1": null, "zero_point_energy_meV_per_atom": null, "vibrational_entropy_J_per_K_mol_atoms": null, "isochoric_heat_capacity_J_per_K_mol_atoms": null}, "structure": {"cell": {"a": 10.602, "b": 8.864, "c": 6.085, "beta": 117.8}, "sites": [["Ca", "4e", 0, 0.1877, 0.25], ["Ga", "8f", 0.1972, 0.4415, 0.1683], ["Si", "4e", 0, 0.8196, 0.25], ["O", "8f", 0.0968, 0.2723, 0.0009], ["O", "8f", 0.1048, 0.077, 0.6838], ["O", "8f", 0.1604, 0.4145, 0.4331]], "relaxed_in": "r²SCAN", "starting_structure": "a calculated one from the Alexandria database"}, "ground_state": {"method": "r²SCAN", "program": "our DFT code", "energy_above_hull_meV_per_atom": 73, "magnetic_order": "none"}, "notes_on_the_results": {"notes": ["There are imaginary modes at 1 of the 6 wavevectors that were calculated. The lowest calculated mode is 23i cm⁻¹ at Γ. It has 47% of its kinetic energy on O and 39% on Ca. Ca moves furthest. So the crystal would probably distort at 0 K, unless zero-point motion prevents it. Heat can make such a structure stable, which harmonic phonons can't show.", "The sums over the modes don't count as values, since they need every mode to be real. With every imaginary mode taken as a real one of the same size, the sums over the zone give a mean frequency of 419 cm⁻¹, a zero-point energy of 77.9 meV per atom, and at 298 K an entropy of 18.8 and a heat capacity of 17.7 J/(K·mol of atoms). The lowest gap in the spectrum runs from 379 to 396 cm⁻¹."]}, "run_times": {"this_property": ["Our DFT code, r²SCAN single point (20 atoms, 4×4×4 k-mesh): 20 s on 4 vCPUs (AMD EPYC).", "Our DFT code, r²SCAN single point, 141 runs: from 6 s (20 atoms, 4×4×4 k-mesh) to 28 s (40 atoms, 32 k-points) on 16 vCPUs (AMD EPYC), summing to 41 min.", "Our DFT code, r²SCAN DFPT permittivity and Born charges with their ground state (20 atoms, 36 k-points, further k-points of its own for the field's response): 12 s on 16 vCPUs (AMD EPYC).", "phonopy, phonon spectrum and thermal properties from given force constants (20 atoms): 7 s on 4 vCPUs (AMD EPYC).", "phonopy, phonon density of states from given force constants (20 atoms): 4 s on 4 vCPUs (AMD EPYC).", "phonopy, phonon dispersion from given force constants (20 atoms): 2 s on 4 vCPUs (AMD EPYC).", "Together these used 11 vCPU-hours."]}}